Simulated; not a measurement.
{"formula": "ZnIn2SnF6", "space_group": "R-3", "property": "electronic permittivity and Born charges", "method": {"name": "HSE06 perturbation theory, with the ions held, on the structure from r²SCAN", "program": "dft", "known_error": "In our tests of HSE06 on 19 crystals without moments, the electronic permittivity was typically 2% from the measured one, and at worst 35% too low."}, "notes": ["The indices and the reflectance, at normal incidence, hold well below the gap and above the vibrations, and the polarisability is by Clausius and Mossotti's relation. A single permittivity is a mean over directions, and the single index and the reflectance follow from the mean electronic permittivity. The principal indices are listed lowest first, and the birefringence is their spread.", "Tensors have x along a and y in the plane of a and b, and a Born tensor is that of the atom at its site's listed position, with a row for each direction of the field.", "The structure's stability wasn't tested in HSE06.", "The values leave out spin–orbit coupling.", "The remaining notes are on the crystal's structure and ground state.", "The gap of a halide in r²SCAN is typically 25 to 35% too narrow, by our tests."], "values": {"electronic_permittivity": 4.71, "refractive_index": 2.17, "principal_refractive_indices": [1.923, 1.923, 2.594], "birefringence": 0.672, "reflectance_below_the_gap": 0.136, "electronic_polarisability_Å3_per_formula_unit": 21.1, "electronic_permittivity_tensor": [[3.7, 0, 0], [0, 3.7, 0], [0, 0, 6.73]], "born_charges_e": [{"site": "Zn", "mean": 2.67, "tensor": [[2.37, 0.11, 0], [-0.11, 2.37, 0], [0, 0, 3.27]]}, {"site": "In", "mean": 2.16, "tensor": [[1.99, 0.01, 0], [-0.01, 1.99, 0], [0, 0, 2.5]]}, {"site": "Sn", "mean": 3.66, "tensor": [[3.47, -0.1, 0], [0.1, 3.47, 0], [0, 0, 4.05]]}, {"site": "F", "mean": -1.78, "tensor": [[-1.19, 0.1, -0.22], [0.11, -2.08, 0.17], [-0.55, 0.37, -2.05]]}]}, "structure": {"cell": {"a": 6.589, "c": 12.777}, "sites": [["Zn", "3a", 0, 0, 0], ["In", "6c", 0, 0, 0.2426], ["Sn", "3b", 0, 0, 0.5], ["F", "18f", 0.0506, 0.2561, 0.1046]], "relaxed_in": "r²SCAN", "starting_structure": "a calculated one from the Alexandria database"}, "ground_state": {"method": "r²SCAN", "program": "dft", "energy_above_hull_meV_per_atom": 113, "magnetic_order": "none"}, "run_times": {"this_property": ["HSE06 single point (10 atoms, 3×3×3 k-mesh): 12 s on 16 vCPUs (Intel Xeon).", "HSE06 DFPT permittivity and Born charges with their ground state (10 atoms, 3×3×3 k-mesh, further k-points of its own for the field's response): 82 s on 16 vCPUs (Intel Xeon).", "Together these used 25 vCPU-minutes."]}}